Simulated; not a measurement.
{"property": "formation energy and charge levels of a defect in a 2D semiconductor or insulator", "host": "monolayer MoSi₂N₄ (MoSi₂N₄ type (α₁))", "formula": "MoSi2N4", "defect": "a vacancy on a site of Si", "symbol": "v_Si", "series": ["Atoms on a site of Si, in monolayer MoSi₂N₄, with what is put in changing", "Monolayers with a vacancy on the site of a cation, with the host changing"], "method": "Plane-wave PAW DFT in our DFT code, on a free-standing monolayer that repeats only in its plane, with no symmetry and no vibrations. r²SCAN+rVV10 made 81 rough relaxations in a cell of 112 sites at one k-point, from different sites, remade bonds, random moves and net spins, and from the lowest neutral shapes among 120 relaxations in the learned potential PET-MAD and in another. r²SCAN+rVV10 relaxed the lowest few at each charge in the main cell of 252 sites at Γ, and HSE06, which has no dispersion here, relaxed the lowest few of those, and each charge's shape at the next. r²SCAN+rVV10 also tried HSE06's lowest. rev-vdW-DF2 relaxed only r²SCAN+rVV10's lowest, or failing that HSE06's. Each of these three functionals has its own lattice, which is held. Forces were brought under 0.025 eV/Å. The charges from −2 to +2 were tried. The screened hybrid is a single point on HSE06's structure. It is r²SCAN with a share of exact exchange that follows the sheet's calculated screening, from 10% at short range to 100% at long range. Spin–orbit coupling is only in the values that name it, which are single points with any moment along the normal. Each listed charge's lowest state in the main cell was tested by our DFT code's search for lower electronic states. A charged cell is corrected to a lone defect by our own form of the dielectric-slab correction (after Komsa and others, Phys. Rev. X 4, 031044), with r²SCAN+rVV10's static polarisabilities and the far atoms' potentials.", "lab_check_and_known_error": "This kind missed its lab check for levels, sites and ionisation energies, and passed it for the type of doping. The levels were measured by tunnelling in Mo and W dichalcogenides on substrates, while these sheets are free, and are themselves uncertain by 0.1 to 0.35 eV. With spin–orbit shifts added, HSE06's one-electron levels missed 21 measured depths by 0.30 eV on average (14% of the gap, against a mark of 10%), mostly by being shallower, and ordered 87% of clearly different pairs rightly. Its charge transition levels missed 12 by 0.29 eV (15%), the screened hybrid's by 0.27 (14%), and both ordered only 55% rightly. HSE06 had the measured type of doping in 24 of 26 cases, and the site, shape or spin in 10 of 14, some of them measured on thicker crystals, and two hosts' ionisation energies missed by 3% on average. Before doubtful measurements were set aside those were 25 of 29, 10 of 15 and, for three hosts, 6%. No formation energy was checked against a measurement. In r²SCAN+rVV10, and mostly in Mo and W dichalcogenides, a cell about twice as large moved formation energies and levels by 0.02 eV on average (under 1% of the mean energy or gap), though a shallow carrier's can move by 0.2. In that functional VASP repeated 49 formation energies to 0.02 eV on average (0.7% of their mean size), and 99 levels to under 0.01 eV (0.3% of the gap). In 59 cases from across this kind, a search with three times the starts found an HSE06 state that was over 0.1 eV lower (4% of a typical gap) at 10 of 195 charges, by up to 0.85 eV, though at none in a Mo or W dichalcogenide.", "definitions": "A defect counts as named while its guests stay near their sites and no other atom leaves its own by most of a bond. Other defects of the same atoms, such as swaps, weren't searched in full. Charge transition levels are thermodynamic, between the lowest shapes and spins found at each charge, and include the weakly screened energy of charging a sheet in vacuum. Of the band gaps, only the screened hybrid's and G₀W₀'s have that energy too, so a level just beyond another method's edge (a negative depth) can be inside a free sheet's gap. The screened hybrid's depths can be a few tenths of an eV too large, as its gap is mostly wider than G₀W₀'s and lacks spin–orbit coupling. A substrate or a dielectric would narrow the gap, and make donors and acceptors shallower. A carrier spreads over the cell if its mean weight on the outer half of the atoms is over 60% of that on all. A charge that is only such a carrier isn't counted, and a method that doesn't hold a charge has no value for its levels. A defect that is positive at mid-gap acts as a donor, and one that is negative as an acceptor, while a neutral one may still be a deep trap. There two charges are given where a level lies within 0.1 eV, and a neutral defect's spread carrier counts as given up. The screening length is 2π times the in-plane polarisability. One-electron levels are Kohn–Sham eigenvalues above that method's valence band, aligned by the far atoms with no charge correction. They're among the ten bands on either side of the last filled one, less those that spread over the cell. Without spin or spin–orbit coupling each holds two electrons. HSE06's solid reservoirs have r²SCAN+rVV10's cells, which are scaled to its own minimum unless they hold layers, chains or molecules. In a limit that is rich in one of the host's elements, the monolayer sets the other's, and no further compound is considered. A method in which the monolayer is unstable against its elements has no such limits. Heights count from the bent sheet, and nearest atoms are in Å from the defect's middle, with z along the normal. Moments are Hirshfeld's. A small v is a vacancy.", "notes": ["v_Si(0) has another spin within 0.05 eV in HSE06, so its spin is undecided.", "v_Si(-2) has another spin within 0.05 eV in HSE06, so its spin is undecided.", "v_Si(-2) fits the model of its charge poorly, so its correction is less sure.", "At the charge +2, r²SCAN+rVV10 didn't hold a further hole at the defect.", "At the charge +1, r²SCAN+rVV10 didn't hold a further hole at the defect.", "The charge -3 wasn't tried, and may be stable too."], "host_values": {"lattice_constants_Å": {"HSE06": [2.883], "r²SCAN+rVV10": [2.89], "rev-vdW-DF2": [2.903]}, "bonds_in_HSE06_Å": {"Si–N": [1.73, 1.74], "Mo–N": [2.07]}, "band_gap_eV": {"HSE06": 2.28, "screened hybrid": 2.85, "r²SCAN+rVV10": 1.9, "rev-vdW-DF2": 1.77, "r²SCAN+rVV10 with spin–orbit coupling": 1.9, "G₀W₀ from r²SCAN, on HSE06's structure": 2.65}, "valence_band_from_the_vacuum_eV": {"HSE06": -5.79, "screened hybrid": -6.03, "r²SCAN+rVV10": -5.47, "rev-vdW-DF2": -5.58, "r²SCAN+rVV10 with spin–orbit coupling": -5.47}, "static_screening_length_in_r²SCAN+rVV10_Å": 49.4, "formation_energy_eV_per_formula_unit": {"HSE06": -7.01, "r²SCAN+rVV10": -7.9, "rev-vdW-DF2": -7.17}}, "formation_energy_when_neutral_eV": {"caution": "Some of these results are doubtful; see the notes after them.", "from diamond-structure Si": {"HSE06": 10.7, "r²SCAN+rVV10": 9.91, "rev-vdW-DF2": 9.2}, "notes_on_the_results": {"caution": ["In rev-vdW-DF2 a carrier spreads over the cell, unlike in HSE06."]}}, "charge_with_the_Fermi_level_at_mid_gap": {"HSE06": "-1", "screened hybrid": "-1", "r²SCAN+rVV10": "-1 or -2", "rev-vdW-DF2": "-1 or -2"}, "charges_stable_within_the_gap": {"HSE06": [0, -1, -2], "screened hybrid": [0, -1, -2]}, "charge_transition_levels": [{"transition": "(0/-1)", "caution": "Some of these results are doubtful; see the notes after them.", "from_the_vacuum_eV": {"HSE06": -5.45, "screened hybrid": -5.39, "r²SCAN+rVV10": -5.31, "rev-vdW-DF2": -5.44, "r²SCAN+rVV10 with spin–orbit coupling": -5.3}, "above_the_valence_band_eV": {"HSE06": 0.34, "screened hybrid": 0.64, "r²SCAN+rVV10": 0.17, "rev-vdW-DF2": 0.14, "r²SCAN+rVV10 with spin–orbit coupling": 0.17}, "below_the_conduction_band_eV": {"HSE06": 1.94, "screened hybrid": 2.21, "r²SCAN+rVV10": 1.74, "rev-vdW-DF2": 1.62, "r²SCAN+rVV10 with spin–orbit coupling": 1.73}, "notes_on_the_results": {"caution": ["In rev-vdW-DF2 a carrier spreads over the cell, unlike in HSE06."]}}, {"transition": "(-1/-2)", "from_the_vacuum_eV": {"HSE06": -4.54, "screened hybrid": -4.49, "r²SCAN+rVV10": -4.47, "rev-vdW-DF2": -4.61, "r²SCAN+rVV10 with spin–orbit coupling": -4.47}, "above_the_valence_band_eV": {"HSE06": 1.26, "screened hybrid": 1.54, "r²SCAN+rVV10": 1.01, "rev-vdW-DF2": 0.97, "r²SCAN+rVV10 with spin–orbit coupling": 1.01}, "below_the_conduction_band_eV": {"HSE06": 1.03, "screened hybrid": 1.31, "r²SCAN+rVV10": 0.9, "rev-vdW-DF2": 0.8, "r²SCAN+rVV10 with spin–orbit coupling": 0.9}}], "agreement_of_the_methods": "HSE06, r²SCAN+rVV10 and rev-vdW-DF2 agree on the sign of the formation energy from the elements, and span 1.50 eV, or 14% of the largest. HSE06, screened hybrid, r²SCAN+rVV10 and rev-vdW-DF2 agree on its charge at mid-gap, though a level lies close to there. From the vacuum, the 4 functionals' (0/-1) levels span 0.14 eV, or 6% of HSE06's gap. From the vacuum, the 4 functionals' (-1/-2) levels span 0.14 eV, or 6% of HSE06's gap.", "states": [{"charge": 0, "method": "HSE06", "net_spin_μB": 2, "structure": "A site of Si is empty, and around it N–N is 3.08, 3.10 (×2), 3.15 (×2) and 3.17 Å, against 2.78 and 2.88 Å in the perfect sheet.", "largest_moments_μB": ["N 0.58", "N 0.57", "N 0.46", "N 0.16"], "one_electron_levels_in_the_gap_eV": {"HSE06": ["0.36: up, empty, 54% on Mo, 41% on N, 6% on Si", "0.51: down, empty, 82% on N, 12% on Si, 5% on Mo", "0.63 (×2): down, empty, 70% on N, 21% on Mo, 9% on Si"], "r²SCAN+rVV10 with spin–orbit coupling": ["0.18: empty", "0.29: empty"]}, "nearest_atoms": ["N 0.00 0.00 1.11", "N -1.56 -0.90 3.61", "N 1.58 -0.91 3.62", "N 0.00 1.83 3.62", "Si -2.85 -0.01 3.00", "Si -1.43 -2.46 3.00", "Si 1.43 -2.48 2.99", "Si 2.86 0.00 2.99", "Si -1.43 2.48 2.99", "Si 1.43 2.48 2.99"], "next_states_found": [{"higher_by_eV": {"HSE06": 0.03}, "net_spin_μB": 0, "structure": "A site of Si is empty, and around it N–N is 3.01, 3.15 (×4) and 3.23 Å, against 2.78 and 2.88 Å in the perfect sheet. Its moments are opposed (a broken-symmetry state), so this isn't a true gap between multiplets."}, {"higher_by_eV": {"HSE06": 0.22}, "net_spin_μB": 4, "structure": "A site of Si is empty, and around it N–N is 3.06 (×2), 3.08 and 3.15 (×3) Å, against 2.78 and 2.88 Å in the perfect sheet."}]}, {"charge": -1, "method": "HSE06", "net_spin_μB": 1, "structure": "A site of Si is empty, and around it N–N is 3.07 (×2), 3.13, 3.19 (×2) and 3.21 Å, against 2.78 and 2.88 Å in the perfect sheet.", "largest_moments_μB": ["N 0.72", "Si 0.05", "Si 0.05"], "one_electron_levels_in_the_gap_eV": {"HSE06": ["0.60: up, empty, 48% on N, 47% on Mo, 5% on Si", "0.61: down, empty, 50% on N, 45% on Mo, 5% on Si", "0.96: down, empty, 83% on N, 13% on Si"], "r²SCAN+rVV10 with spin–orbit coupling": ["0.14: empty", "0.31: empty", "0.35: empty"]}, "charge_correction_eV": 1.22, "nearest_atoms": ["N 0.00 -0.01 1.11", "N 1.57 -0.88 3.60", "N -1.57 -0.88 3.60", "N 0.00 1.90 3.69", "Si 1.43 -2.41 3.05", "Si -1.43 -2.41 3.05", "Si 2.84 -0.04 3.04", "Si -2.84 -0.04 3.04", "Si -1.45 2.48 3.00", "Si 1.45 2.48 3.00"], "next_states_found": [{"higher_by_eV": {"HSE06": 0.16}, "net_spin_μB": 3, "structure": "A site of Si is empty, and around it N–N is 3.04, 3.12 (×2), 3.15 (×2) and 3.22 Å, against 2.78 and 2.88 Å in the perfect sheet."}]}, {"charge": -2, "method": "HSE06", "net_spin_μB": 0, "structure": "A site of Si is empty, and around it N–N is 3.12 (×3) and 3.18 (×3) Å, against 2.78 and 2.88 Å in the perfect sheet.", "one_electron_levels_in_the_gap_eV": {"HSE06": ["0.75: empty, 51% on N, 45% on Mo, 5% on Si"], "r²SCAN+rVV10 with spin–orbit coupling": ["0.03 (×4): filled", "0.43 (×2): empty"]}, "charge_correction_eV": 4.7, "nearest_atoms": ["N 0.00 0.00 1.11", "N 0.00 1.83 3.63", "N 1.59 -0.92 3.63", "N -1.59 -0.92 3.63", "Si 1.38 2.46 3.06", "Si -1.38 2.46 3.06", "Si 1.44 -2.42 3.06", "Si 2.82 -0.03 3.06", "Si -2.82 -0.03 3.06", "Si -1.44 -2.42 3.06"], "next_states_found": [{"higher_by_eV": {"HSE06": 0.03}, "net_spin_μB": 2, "structure": "A site of Si is empty, and around it N–N is 3.08 (×2), 3.16 and 3.20 (×3) Å, against 2.78 and 2.88 Å in the perfect sheet."}]}], "lowest_neutral_shapes_of_the_search": [{"method": "r²SCAN+rVV10, roughly, in the small cell", "above_the_lowest_eV": 0.0, "net_spin_μB": 2, "structure": "A site of Si is empty, and around it N–N is 3.07 (×3) and 3.13 (×3) Å, against 2.79 and 2.89 Å in the perfect sheet."}, {"method": "r²SCAN+rVV10, roughly, in the small cell", "above_the_lowest_eV": 0.84, "net_spin_μB": 0, "structure": "A site of Si is empty, and around it N–N is 1.37, 2.96 (×2), 3.01 (×2) and 3.13 Å, against 2.79 and 2.89 Å in the perfect sheet. Of the host's atoms, these have drawn together: N–N from 2.79 to 1.37 Å. Of the host's atoms, these have drawn apart: Mo–N from 2.08 to 2.83 Å."}, {"method": "r²SCAN+rVV10, roughly, in the small cell", "above_the_lowest_eV": 1.58, "net_spin_μB": 0, "structure": "One N lies 0.67 Å inwards and 0.54 Å sideways from a site of Si, with 2 N at 1.55 Å and 1 Mo at 2.52 Å. From it, that site's other neighbours are 1 N at 2.79 Å. A site of N is empty, and around it Mo–N is 2.08 (×2) and 2.10 Å, against 2.08 Å in the perfect sheet. Around a taken site of Si, N–N has closed from 2.89 to 2.47 Å. Those two sites are 1.74 Å apart, one above the other."}], "run_times": ["r²SCAN+rVV10 single point in our DFT code (112 atoms): 21 s on 4 vCPUs (AMD EPYC).", "r²SCAN+rVV10 rough relaxations of the search, up to eight in turn, in our DFT code, 18 runs (111 atoms): 74 to 2,144 s each on 4 vCPUs (AMD EPYC, Intel Xeon).", "relaxations with a learned potential, and not DFT (111 atoms): 11 s on one shared H100.", "relaxations with the learned potential PET-MAD, and not DFT (111 atoms): 238 s on 16 vCPUs (AMD EPYC).", "r²SCAN+rVV10 single point in our DFT code, 5 runs (251 to 252 atoms): 46 to 670 s each on 16 vCPUs (AMD EPYC, AMD EPYC 9755, Intel Xeon).", "r²SCAN+rVV10 relaxation in our DFT code, 13 runs (251 atoms): 67 to 482 s each on 16 vCPUs (AMD EPYC, Intel Xeon).", "HSE06 single point in our DFT code (252 atoms): 15 s on one H200.", "HSE06 relaxation in our DFT code, 9 runs (251 atoms): 13 to 60 s each on one H200.", "HSE06 search for a lower electronic state in our DFT code, in which at least one calculation stopped for want of memory, 2 runs (251 atoms): 2,985 to 5,222 s each on 16 vCPUs (Intel Xeon).", "HSE06 search for a lower electronic state in our DFT code, 2 runs (251 atoms): 981 to 1,431 s each on 60 vCPUs (AMD EPYC).", "r²SCAN+rVV10 search for a lower electronic state in our DFT code, 3 runs (251 atoms): 248 to 594 s each on 16 vCPUs (AMD EPYC).", "screened hybrid single point in our DFT code (252 atoms): 31 s on one H200.", "screened hybrid single point with a search for a lower electronic state in our DFT code, in which at least one calculation stopped for want of memory, 2 runs (251 atoms): 3,818 to 4,045 s each on 16 vCPUs (AMD EPYC 9755).", "screened hybrid single point with a search for a lower electronic state in our DFT code, 2 runs (251 atoms): 2,590 to 3,550 s each on 60 vCPUs (AMD EPYC, Intel Xeon).", "rev-vdW-DF2 single point in our DFT code (252 atoms): 52 s on 16 vCPUs (AMD EPYC).", "rev-vdW-DF2 relaxation with a search for a lower electronic state in our DFT code, 3 runs (251 atoms): 112 to 1,765 s each on 16 vCPUs (AMD EPYC 9755, Intel Xeon).", "r²SCAN+rVV10 spin–orbit single point in our DFT code (252 atoms): 25 s on one H200.", "r²SCAN+rVV10 spin–orbit single point with a search for a lower electronic state in our DFT code, 3 runs (251 atoms): 355 to 1,744 s each on 32 vCPUs (AMD EPYC, AMD EPYC 9755).", "HSE06 search for a lower electronic state in our DFT code (251 atoms): 6,176 s on 16 vCPUs (Intel Xeon).", "screened hybrid single point with a search for a lower electronic state in our DFT code (251 atoms): 6,601 s on 16 vCPUs (Intel Xeon)."]}